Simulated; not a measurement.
{"material": "Pm-3m LaCd(111) on P6₃/mmc CuS(0001)", "family": "joints between two conductors", "design": {"substrate": "CuS", "film": "LaCd", "fit": 1}, "method": "One abrupt interface between two stoichiometric slabs in vacuum, at 0 K, with the film strained to the substrate. Indices are on the axes of each space group's standard setting. Each crystal was relaxed beforehand in r²SCAN+rVV10 in VASP. The learned potential PET-MAD ranked its faces and endings, and with D3 chose the arrangement, and but for magnetic metals and some other magnets set the film's thinning and inner displacements and each slab's far face, which DFT holds as they are. r²SCAN+rVV10 in our DFT code (PAW, 480 eV, dipole correction) relaxed up to 6 Å on each side of the interface, and the same atoms of each slab alone, for up to three pairs of endings. The values are those of the pair with the highest work of separation less the cost of its two cuts, which is the potential's less what the bare slabs gain in DFT.", "check_against_measurements": {"summary": "The works were compared with published values for 30 pairs. The 6 pairs of solid elements, whose values rest on estimated surface energies, were 0.27 J/m² off (root mean square), but the 24 of a metal on a carbide, nitride or boride, mostly measured as liquid drops and then raised by 28% (the median by which the solid metals' calculated surface energies exceed their liquids' measured surface tensions), were 1.3 J/m² too high on average, and their differences hardly beat predicting none (1.15 against 1.26 J/m²). The work functions of 41 faces, nearly all of elements, were 0.31 eV off, and 0.11 eV too low on average. Works between other compounds, and the distance, are unchecked. About a fifth of the library was added after this comparison: most of its magnets, ordered alloys and semimetals, every crystal of over 24 atoms, and those with Pr, Nd or a noble gas.", "properties": {"work of separation": {"bar": "missed, with an error in a change of 1.18 J/m², against a bar of 0.45 and 1.44 for predicting no change", "least_change_taken_as_resolved": "1.45 J/m²"}, "contact potential": {"bar": "missed, with an error in a change of 0.41 eV, against a bar of 0.30 and 0.82 for predicting no change", "least_change_taken_as_resolved": "0.45 eV"}}}, "warnings": ["Nothing tests how far the two crystals would react in time, or whether this interface could be grown. Other faces, endings or oxygen contents can give very different values."], "caution": "Some of these results are doubtful; see the notes after them.", "substrate": {"formula": "CuS", "space_group": "P6_3/mmc", "lattice_lengths_A": [3.755, 3.755, 16.253], "face": "(0001)", "cells_in_the_ending": 1, "outer_planes_before_relaxing": "Cu, S at 0.7 Å, S at 2.8 Å", "on_the_relaxed_bare_face": "each element's outermost atom lies at a depth of 0.0 Å for Cu and 0.2 Å for S", "bare_work_function_eV": 3.74}, "film": {"formula": "LaCd", "space_group": "Pm-3m", "lattice_lengths_A": [3.905, 3.905, 3.905], "face": "(111)", "cells_in_the_ending": 1, "outer_planes_before_relaxing": "Cd, La at 1.1 Å, Cd at 2.3 Å", "on_the_relaxed_bare_face": "each element's outermost atom lies at a depth of 0.0 Å for Cd and 0.8 Å for La", "note": "The lattice lengths are the unstrained crystal's, and the bare levels the strained film's.", "bare_work_function_eV": 3.48}, "fit": "4 cells of LaCd(111) on 9 of CuS(0001), with [1-10] along [11-20], in 109.9 Å² and 156 atoms; the film is strained by +2.0% and +2.0% in the plane and −1.4% along its normal", "values": {"work_of_separation_J_per_m2": 2.81, "shortest_distance_across_A": 2.41, "contact_potential_eV": -0.26}, "standard_errors": {}, "definitions": {"work_of_separation_J_per_m2": "The energy to part the interface into two relaxed slabs, with the film still strained.", "shortest_distance_across_A": "The shortest distance between an atom of the substrate and one of the film.", "contact_potential_eV": "The film's work function less the substrate's, on the bare faces that join."}, "search": ["the learned potential PET-MAD, with D3's dispersion, relaxed 64 placings of 4 pairs of endings, and has a work of separation of 2.86 J/m² for this one", "CuS ends, before relaxing and in one cell of its face, in Cu, S at 0.7 Å, S at 2.8 Å", "LaCd ends, before relaxing and in one cell of its face, in Cd, La at 1.1 Å, Cd at 2.3 Å"], "other_endings": ["in the same DFT with CuS ending in CuS, Cu at 2.3 Å and LaCd ending in La, Cd at 1.1 Å, La at 2.3 Å, which ranks 0.21 J/m² behind: contact potential −3.10 eV and work of separation 2.58 J/m², with a bare work function of 5.64 eV for CuS, a bare work function of 2.54 eV for LaCd and Cd–Cu nearest across (its joined cell's furthest atom, of Cu, moved 2.48 Å; less sure, for a rearranged joined cell, the start of a reaction or of mixing and a slab that may have changed form)", "in the same DFT with CuS ending in CuS, Cu at 2.3 Å, which ranks 0.77 J/m² behind: contact potential −2.16 eV and work of separation 2.03 J/m², with a bare work function of 5.64 eV for CuS and Cd–S nearest across (its joined cell's furthest atom, of Cu, moved 1.22 Å; less sure, for a rearranged joined cell)"], "bonding": "shortest distance across 2.41 Å (Cd–S, the film's atom first); contacts within 1.17 times their covalent radii and 0.7 Å of both atoms' shortest: Cd–S 8.2 per nm² at 2.41–2.89 Å, La–S 9.1 per nm² at 2.70–3.01 Å, Cd–Cu 2.7 per nm² at 2.79–2.95 Å, La–Cu 4.5 per nm² at 3.16–3.38 Å", "structure": {"cell_A": [[11.265, 0.0, 0.0], [-5.632, 9.756, 0.0], [0.0, 0.0, 40.96]], "symbols": "Cu S Cu S S Cu Cu S Cu S S Cu Cu S Cu S S Cu Cu S Cu S S Cu Cu S Cu S S Cu Cu S Cu S S Cu Cu S Cu S S Cu Cu S Cu S S Cu Cu S Cu S S Cu Cu S Cu S S Cu Cu S Cu S S Cu Cu S Cu S S Cu Cu S Cu S S Cu Cu S Cu S S Cu Cu S Cu S S Cu Cu S Cu S S Cu Cu S Cu S S Cu Cu S Cu S S Cu La Cd La Cd La Cd La Cd La Cd La Cd La Cd La Cd La Cd La Cd La Cd La Cd La Cd La Cd La Cd La Cd La Cd La Cd La Cd La Cd La Cd La Cd La Cd La Cd", "substrate_atoms": 108, "positions_from_the_learned_potential_A": [[-0.01, 2.16, 6.63], [1.87, 1.08, 6.65], [1.88, 1.08, 8.92], [5.63, 9.75, 9.66], [0.0, 0.0, 11.76], [0.0, 2.17, 12.46], [1.88, 1.08, 14.78], [0.0, 2.17, 14.78], [-0.01, 2.12, 17.17], [-5.6, 9.73, 17.87], [3.76, 8.62, 20.84], [-5.56, 9.71, 20.12], [-1.88, 5.42, 6.63], [-0.01, 4.33, 6.65], [0.0, 4.33, 8.92], [9.39, 3.25, 9.66], [-1.88, 3.25, 11.76], [-1.88, 5.42, 12.46], [0.0, 4.34, 14.78], [-1.88, 5.42, 14.78], [-1.92, 5.4, 17.16], [9.39, 3.23, 17.8], [7.52, 2.16, 21.24], [9.31, 3.18, 20.02], [-3.76, 8.67, 6.63], [-1.88, 7.58, 6.65], [-1.87, 7.58, 8.92], [7.51, 6.5, 9.66], [-3.76, 6.5, 11.76], [-3.76, 8.67, 12.46], [-1.88, 7.59, 14.78], [-3.76, 8.67, 14.78], [-3.74, 8.66, 17.2], [-3.75, 6.52, 17.87], [5.6, 5.42, 20.83], [-3.76, 6.57, 20.12], [3.75, 2.16, 6.63], [5.63, 1.08, 6.65], [5.64, 1.08, 8.92], [-1.88, 9.75, 9.66], [3.76, -0.0, 11.76], [3.76, 2.17, 12.46], [5.63, 1.08, 14.78], [3.76, 2.17, 14.78], [3.81, 2.15, 17.17], [-1.87, 9.74, 17.83], [-3.65, 8.7, 21.3], [-1.89, 9.74, 20.07], [1.87, 5.42, 6.63], [3.75, 4.33, 6.65], [3.76, 4.33, 8.92], [1.88, 3.25, 9.66], [1.88, 3.25, 11.76], [1.88, 5.42, 12.46], [3.76, 4.34, 14.78], [1.88, 5.42, 14.78], [1.91, 5.42, 17.12], [1.89, 3.22, 17.67], [0.01, 2.2, 20.73], [1.88, 3.22, 19.86], [-0.01, 8.67, 6.63], [1.87, 7.58, 6.65], [1.88, 7.58, 8.92], [0.0, 6.5, 9.66], [0.0, 6.5, 11.76], [0.0, 8.67, 12.46], [1.88, 7.59, 14.78], [0.0, 8.67, 14.78], [0.02, 8.71, 17.17], [-0.0, 6.5, 17.65], [-1.85, 5.38, 20.7], [-0.04, 6.51, 19.83], [7.5, 2.16, 6.63], [9.38, 1.08, 6.65], [9.39, 1.08, 8.92], [1.88, 9.75, 9.66], [7.51, -0.0, 11.76], [7.51, 2.17, 12.46], [9.39, 1.08, 14.78], [7.51, 2.17, 14.78], [7.52, 2.16, 17.18], [7.54, 0.01, 17.83], [0.07, 8.62, 20.71], [7.58, 0.03, 20.06], [5.63, 5.42, 6.63], [7.5, 4.33, 6.65], [7.51, 4.33, 8.92], [5.63, 3.25, 9.66], [5.63, 3.25, 11.76], [5.63, 5.42, 12.46], [7.51, 4.34, 14.78], [5.63, 5.42, 14.78], [5.66, 5.41, 17.19], [5.67, 3.24, 17.83], [3.77, 2.24, 20.72], [5.71, 3.26, 20.06], [3.75, 8.67, 6.63], [5.63, 7.58, 6.65], [5.64, 7.58, 8.92], [3.76, 6.5, 9.66], [3.76, 6.5, 11.76], [3.76, 8.67, 12.46], [5.63, 7.59, 14.78], [3.76, 8.67, 14.78], [3.78, 8.68, 17.2], [3.77, 6.5, 17.79], [1.75, 5.36, 20.57], [3.67, 6.45, 20.01], [-3.64, 8.65, 34.33], [-0.83, 7.03, 33.43], [7.62, 5.4, 32.33], [-3.64, 8.66, 31.18], [-0.83, 7.03, 30.11], [7.63, 5.41, 29.01], [-3.64, 8.66, 27.89], [-0.87, 7.09, 26.53], [7.61, 5.49, 25.74], [-3.55, 8.72, 24.82], [-1.28, 7.23, 22.59], [7.61, 4.76, 22.49], [1.99, 8.65, 34.33], [4.81, 7.03, 33.43], [1.99, 5.4, 32.33], [1.99, 8.66, 31.18], [4.8, 7.03, 30.11], [1.99, 5.41, 29.01], [1.99, 8.66, 27.89], [4.72, 6.99, 26.54], [1.82, 5.33, 25.77], [2.07, 8.4, 24.53], [5.42, 7.44, 22.64], [2.58, 5.68, 22.82], [-0.83, 3.77, 34.33], [1.99, 2.15, 33.43], [10.44, 0.53, 32.33], [-0.83, 3.78, 31.18], [1.99, 2.15, 30.11], [10.44, 0.53, 29.01], [-0.82, 3.78, 27.89], [2.0, 2.11, 26.54], [10.5, 0.48, 25.74], [-0.93, 3.73, 24.54], [1.9, 1.68, 22.6], [9.83, 0.93, 22.51], [4.81, 3.77, 34.33], [7.62, 2.15, 33.43], [4.81, 0.53, 32.33], [4.81, 3.78, 31.18], [7.62, 2.15, 30.11], [4.81, 0.53, 29.01], [4.81, 3.78, 27.89], [7.75, 2.19, 27.08], [4.82, 0.54, 25.71], [4.6, 4.05, 24.55], [7.36, 2.07, 24.09], [5.12, 0.75, 22.42]], "relaxed_positions_A": [[-0.01, 2.16, 6.63], [1.87, 1.08, 6.65], [1.88, 1.08, 8.92], [5.63, 9.75, 9.66], [0.0, 0.0, 11.76], [0.0, 2.17, 12.46], [1.88, 1.08, 14.78], [0.0, 2.17, 14.78], [-0.02, 2.11, 17.2], [-5.59, 9.72, 17.94], [3.75, 8.61, 20.88], [-5.56, 9.71, 20.2], [-1.88, 5.42, 6.63], [-0.01, 4.33, 6.65], [0.0, 4.33, 8.92], [9.39, 3.25, 9.66], [-1.88, 3.25, 11.76], [-1.88, 5.42, 12.46], [0.0, 4.34, 14.78], [-1.88, 5.42, 14.78], [-1.94, 5.4, 17.2], [9.37, 3.22, 17.84], [7.52, 2.15, 21.28], [9.36, 3.2, 20.06], [-3.76, 8.67, 6.63], [-1.88, 7.58, 6.65], [-1.87, 7.58, 8.92], [7.51, 6.5, 9.66], [-3.76, 6.5, 11.76], [-3.76, 8.67, 12.46], [-1.88, 7.59, 14.78], [-3.76, 8.67, 14.78], [-3.74, 8.67, 17.23], [-3.76, 6.53, 17.94], [5.58, 5.42, 20.88], [-3.75, 6.56, 20.19], [3.75, 2.16, 6.63], [5.63, 1.08, 6.65], [5.64, 1.08, 8.92], [-1.88, 9.75, 9.66], [3.76, 0.0, 11.76], [3.76, 2.17, 12.46], [5.63, 1.08, 14.78], [3.76, 2.17, 14.78], [3.81, 2.14, 17.2], [-1.88, 9.75, 17.91], [-3.67, 8.69, 21.31], [-1.88, 9.75, 20.16], [1.87, 5.42, 6.63], [3.75, 4.33, 6.65], [3.76, 4.33, 8.92], [1.88, 3.25, 9.66], [1.88, 3.25, 11.76], [1.88, 5.42, 12.46], [3.76, 4.34, 14.78], [1.88, 5.42, 14.78], [1.91, 5.42, 17.13], [1.88, 3.22, 17.72], [0.02, 2.21, 20.81], [1.87, 3.27, 19.9], [-0.01, 8.67, 6.63], [1.87, 7.58, 6.65], [1.88, 7.58, 8.92], [0.0, 6.5, 9.66], [0.0, 6.5, 11.76], [0.0, 8.67, 12.46], [1.88, 7.59, 14.78], [0.0, 8.67, 14.78], [0.01, 8.73, 17.21], [-0.02, 6.51, 17.68], [-1.82, 5.38, 20.76], [-0.02, 6.5, 19.86], [7.5, 2.16, 6.63], [9.38, 1.08, 6.65], [9.39, 1.08, 8.92], [1.88, 9.75, 9.66], [7.51, 0.0, 11.76], [7.51, 2.17, 12.46], [9.39, 1.08, 14.78], [7.51, 2.17, 14.78], [7.52, 2.16, 17.2], [7.54, 0.02, 17.86], [0.09, 8.61, 20.75], [7.58, 0.01, 20.07], [5.63, 5.42, 6.63], [7.5, 4.33, 6.65], [7.51, 4.33, 8.92], [5.63, 3.25, 9.66], [5.63, 3.25, 11.76], [5.63, 5.42, 12.46], [7.51, 4.34, 14.78], [5.63, 5.42, 14.78], [5.67, 5.42, 17.22], [5.67, 3.24, 17.87], [3.75, 2.26, 20.78], [5.69, 3.27, 20.08], [3.75, 8.67, 6.63], [5.63, 7.58, 6.65], [5.64, 7.58, 8.92], [3.76, 6.5, 9.66], [3.76, 6.5, 11.76], [3.76, 8.67, 12.46], [5.63, 7.59, 14.78], [3.76, 8.67, 14.78], [3.8, 8.68, 17.23], [3.78, 6.5, 17.83], [1.77, 5.39, 20.63], [3.67, 6.45, 20.05], [-3.66, 8.66, 34.43], [-0.85, 7.04, 33.53], [7.6, 5.41, 32.43], [-3.66, 8.67, 31.29], [-0.85, 7.04, 30.21], [7.61, 5.42, 29.11], [-3.66, 8.67, 28.0], [-0.93, 7.11, 26.66], [7.61, 5.41, 25.81], [-3.56, 8.71, 24.9], [-1.34, 7.29, 22.61], [7.6, 4.77, 22.51], [1.97, 8.66, 34.43], [4.79, 7.04, 33.53], [1.97, 5.41, 32.43], [1.97, 8.67, 31.29], [4.79, 7.04, 30.21], [1.97, 5.42, 29.11], [1.97, 8.67, 28.0], [4.74, 6.99, 26.65], [1.83, 5.38, 25.91], [2.08, 8.39, 24.5], [5.41, 7.43, 22.68], [2.57, 5.53, 22.9], [-0.85, 3.78, 34.43], [1.97, 2.16, 33.53], [10.42, 0.53, 32.43], [-0.85, 3.79, 31.29], [1.97, 2.16, 30.21], [10.42, 0.54, 29.11], [-0.84, 3.79, 28.0], [2.0, 2.09, 26.62], [10.42, 0.51, 25.82], [-0.86, 3.74, 24.57], [1.91, 1.62, 22.65], [9.81, 0.9, 22.54], [4.79, 3.78, 34.43], [7.6, 2.16, 33.53], [4.79, 0.53, 32.43], [4.79, 3.79, 31.29], [7.6, 2.16, 30.21], [4.79, 0.54, 29.11], [4.79, 3.79, 28.0], [7.7, 2.18, 27.17], [4.9, 0.58, 25.77], [4.54, 4.0, 24.57], [7.38, 2.1, 24.1], [5.16, 0.78, 22.44]], "largest_force_eV_per_A": 0.049}, "notes_on_the_results": {"warnings": ["The joined cell has rearranged, moving an atom of S in CuS by 2.6 Å, and another search could end elsewhere."]}, "run_times": ["structure search with the learned potential PET-MAD and D3 (156 atoms): 529 s on 16 vCPUs (AMD EPYC).", "r²SCAN+rVV10 relaxation of a slab in our DFT code, 7 runs (48 to 156 atoms): 78 to 690 s each on 16 vCPUs (AMD EPYC).", "r²SCAN+rVV10 single point of a slab in our DFT code, 3 runs (156 atoms): 245 to 390 s each on 60 vCPUs (AMD EPYC, Intel Xeon).", "r²SCAN+rVV10 single point of a slab in our DFT code, 4 runs (48 to 108 atoms): 123 to 208 s each on 16 vCPUs (AMD EPYC, Intel Xeon)."]}